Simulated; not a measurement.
{"formula": "Nb2Rh2InSb", "space_group": "I-42d", "property": "refractive index and optical absorption", "method": {"name": "r²SCAN by independent particles, moved to HSE06's gap, without excitons, local fields, phonons or spin–orbit coupling", "program": "dft", "known_error": "In our tests on 54 crystals with direct gaps over 1.2 eV, it missed the refractive index measured below the gap by 3% on average, while Abbe numbers were about a quarter too high, and absorption near the edge was often only half the measured."}, "notes": ["If p, d or f levels of Sb form a band edge, spin–orbit coupling mixes them, which can brighten a weak or forbidden transition, though not one that parity forbids, and can shrink the spread between polarisations.", "The onsets share the error of HSE06's gap. In our tests on 13 compounds of Ru, Rh or Os without moments, to which it gave under 2.3 eV, HSE06's gap was always wider than the measured one, by 0.35 eV on average.", "The remaining notes are on the crystal's structure and ground state.", "In an intermetallic compound, boride, carbide or silicide of a transition metal, the gap in r²SCAN can be too wide as well as too narrow."], "caution": "Some of these results are doubtful; see the notes after them.", "structure": {"cell": {"a": 6.16, "c": 12.345}, "sites": [["Nb", "8c", 0, 0, 0.2467], ["Rh", "8d", 0.2591, 0.25, 0.125], ["In", "4a", 0, 0, 0], ["Sb", "4b", 0, 0, 0.5]], "relaxed_in": "r²SCAN", "starting_structure": "a calculated one from the Open Quantum Materials Database"}, "values": {"refractive_index_at_long_wavelengths": 4.51, "electronic_permittivity": 20.3, "refractive_index_at_589_nm": 6.35, "refractive_index_at_589_nm_by_polarisation": {"across c": 6.41, "along c": 6.24}, "birefringence_at_long_wavelengths": 0.032, "birefringence_at_589_nm": 0.171, "abbe_number": null, "onset_of_direct_absorption_at_1_per_μm_eV": 1.18, "onset_above_band_gap_eV": 0.32, "onset_of_direct_absorption_at_10_per_μm_eV": 1.75, "direct_absorption_at_589_nm_per_μm": 34, "efficiency_of_an_ideal_solar_cell_0.5_μm_thick_by_direct_absorption_percent": 23.9}, "ground_state": {"method": "r²SCAN", "program": "dft", "energy_above_hull_meV_per_atom": 0, "magnetic_order": "none"}, "notes_on_the_results": {"notes": ["Every transition is moved up by 0.38 eV, which makes the least direct gap 0.86 eV, as in HSE06. That is also its band gap.", "The transition across r²SCAN's least direct gap, at Γ, is weak: its Kane energy 2|p|²/m is 0.78 eV, as a mean over polarisations (1.2 across c and 0.00 along c). That is summed over the 2 transitions within about 0.03 eV of the lowest. The first transition at that point whose mean Kane energy is 1 eV or more lies 1.09 eV higher.", "Direct absorption that is under 1 per μm, but can still matter in a thick piece, begins at the least direct gap of 0.86 eV.", "Some polarisation reaches 1 per μm at 0.94 eV, and at 1.37 eV all of them do, a spread of 0.44 eV. By axis, it is first reached at 0.94 eV across c and 1.37 eV along c. In between, the strongest absorption falls back to 1.1 per μm, at 1.13 eV.", "Up to 8 eV, the mean ε₂, smoothed, has peaks of 43 at 2.6 eV and 19 at 5.2 eV.", "Light of 589 nm lies above the direct gap, so the index there is the real part of a complex one, which we haven't tested and which can change fast with the wavelength. The mean index rises by 0.0344 from 656 to 486 nm, for an Abbe number of 155.0, which doesn't count, since the crystal absorbs at or near those wavelengths.", "Sunlight (AM1.5G) offers 52.2 mA/cm² above the band gap of 0.86 eV, of which a film 500 nm thick on a mirror, with no reflection at its front, absorbs 45.5. With only the radiative loss of a perfect absorber with that gap, a film's efficiency would be 23.9%."]}, "run_times": {"this_property": ["HSE06 single point with band energies (12 atoms, 75 k-points, bands at 2 k-points): 49 s on 16 vCPUs (AMD EPYC).", "r²SCAN single point with independent-particle optics, 2 runs (12 atoms, 147 k-points): 32 s (1 k-point for the optics, 55 empty bands) and 9.7 min (86 empty bands) on 4 vCPUs (AMD EPYC).", "Together these used 54 vCPU-minutes."]}}